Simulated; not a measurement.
{"material": "SrSn4", "space_group": "Cmcm (63)", "method": "Plane-wave PAW DFT in our DFT code, on a perfect, fully ordered crystal, which may really be disordered, or stable only at another pressure or temperature. The main method, r²SCAN, relaxed it at 0 K within its space group, and searched its primitive cell for a lower electronic or magnetic state. Its Fermi surface is in r²SCAN, PBEsol, LAK (the meta-GGA of Lebeda, Aschebrock and Kümmel), HSE06 and r²SCAN with spin–orbit coupling, all from that structure and any moments, with no further search. Spin–orbit coupling is left out unless it's named. The interpolated bands were cut into sheets at a row of energies, for a thermal mean at 295 K, and Chambers's formula was summed over the electrons' semiclassical orbits on them, without magnetic breakdown. Except in any section on phonons, the scattering isn't calculated. Every state is assumed to have either the same mean free path λ or the same relaxation time, whose size then cancels from the weak-field Hall coefficient. In r²SCAN, PBEsol, LAK, HSE06 and r²SCAN with spin–orbit coupling the sheets are the program's coarser ones, since the run with the usual ones failed. The Hall tensors for assumed scattering in r²SCAN, PBEsol, LAK, HSE06 and r²SCAN with spin–orbit coupling, at 295 K, and any bands' parts of them, come instead from further runs, in which our own code summed the weak-field limit of Chambers's formula over the sheets' triangles, with no orbits. Those sheets were cut at the usual accuracy, though in LAK and HSE06 without the program's optional refinement.", "definitions": "The Hall tensor R is that of E = (R B) × J, and is negative for electrons. Its mean is a third of its trace. The Hall density is 1/|eR|, from that mean, and counts the carriers only for a single round pocket. ρλ is the resistivity times an equal path, and its mean is that of the mean conductivity. The Hall mobility is the size of the mean R over the mean resistivity, so in an anisotropic metal it mixes directions. It's left out where the anisotropy is extreme, or puts it above the mobility for every choice of axes. The ballistic conductance is per area of the named plane. x lies along a, y in the plane of a and b, and z at right angles to both.", "tests": "Our tests, as shares of a Hall tensor's largest component (or of 0.5e-10 m³/C, if that is more), for assumed scattering: in the main method, finer meshes and sheets moved about 4,000 metals' tensors at 0 K by a median 0.3%, about one in 100 by over 10%, and the worst by 56%. Our own sum over the triangles stands in for the orbits where the usual sheets failed, where ρλ differs over tenfold between directions, or where the tensors at 0 and 295 K lie very far apart. In PBEsol, VASP with BoltzTraP2 repeated 131 cells of up to 8 atoms within a median 2.5% for equal paths and 5% for equal times, though a tenth were over about 20% off, and the worst 73%. The finer settings moved the mean transverse magnetoresistance at 100 T nm by a median 0.3% of itself and up to 20%, where it's over 0.001%. HSE06's k-mesh is twice as coarse as the others', and neither it nor the phonons' meshes were tested.", "lab_check": "Our Hall coefficients missed their lab check, which was fixed beforehand for equal paths. In 15 nonmagnetic compounds at room temperature, two of them silicides and none an aluminide, the main method's differed from the measured ones by a median 59%, with one sign wrong, and 5 of 14 elements' signs were wrong too. For equal times the compounds' differed by 57%, with no sign wrong. With the phonons' own scattering they differed by 39%, with no sign wrong, in the 14 that gave a value. Most of the measurements are of films or were read off figures, and three doubtful ones were left out. Other studies of three of our worst misses, which we looked for only afterwards, differ from those used by up to tenfold and lie nearer to ours, so these figures may overstate our errors up to twofold.", "series": ["The Sn–Sr system: Hall coefficients"], "doubts": ["Some of these results are doubtful; see the notes after them."], "with_the_phonons'_scattering": "Its phonons weren't calculated, so its stability is unchecked too.", "Hall_coefficient_at_295_K_for_assumed_scattering_1e-10_m3_C": {"r²SCAN": {"equal_mean_free_paths": {"field along a": 0.588, "field along b": 2.18, "field along c": -0.27, "mean": 0.834}, "equal_relaxation_times": {"field along a": 0.491, "field along b": 1.28, "field along c": -0.543, "mean": 0.41}}, "PBEsol": {"equal_mean_free_paths": {"field along a": -0.466, "field along b": 1.59, "field along c": -1.54, "mean": -0.139}, "equal_relaxation_times": {"field along a": -0.336, "field along b": 0.614, "field along c": -1.16, "mean": -0.294}}, "LAK": {"equal_mean_free_paths": {"field along a": 1.17, "field along b": 2.59, "field along c": -0.117, "mean": 1.21}, "equal_relaxation_times": {"field along a": 0.944, "field along b": 1.52, "field along c": -0.724, "mean": 0.58}}, "HSE06": {"equal_mean_free_paths": {"field along a": 0.315, "field along b": 1.97, "field along c": -0.595, "mean": 0.565}, "equal_relaxation_times": {"field along a": 0.302, "field along b": 0.936, "field along c": -0.684, "mean": 0.184}}, "r²SCAN with spin–orbit coupling": {"equal_mean_free_paths": {"field along a": 0.926, "field along b": 2.01, "field along c": -0.615, "mean": 0.775}, "equal_relaxation_times": {"field along a": 0.468, "field along b": 1.52, "field along c": -1.2, "mean": 0.261}}}, "its_mean_for_equal_paths": {"sign": "The methods disagree on its sign.", "range_across_methods_1e-10_m3_C": 1.35, "as_percent_of_their_mean_size": 190.0}, "from_that_mean": {"r²SCAN": {"sign": "as of holes", "Hall_density_1e22_per_cm3": 7.49, "Hall_density_per_atom": 2.17, "Hall_mobility_for_each_nm_of_path_cm2_V_s": 0.569}, "LAK": {"sign": "as of holes", "Hall_density_1e22_per_cm3": 5.14, "Hall_density_per_atom": 1.49, "Hall_mobility_for_each_nm_of_path_cm2_V_s": 0.817}, "HSE06": {"sign": "as of holes", "Hall_density_1e22_per_cm3": 11.1, "Hall_density_per_atom": 3.21, "Hall_mobility_for_each_nm_of_path_cm2_V_s": 0.388}, "r²SCAN with spin–orbit coupling": {"sign": "as of holes", "Hall_density_1e22_per_cm3": 8.06, "Hall_density_per_atom": 2.34, "Hall_mobility_for_each_nm_of_path_cm2_V_s": 0.483}}, "by_band_in_r²SCAN_for_equal_paths": {"about": "The bands near the Fermi level, upwards in energy, but for those with next to no part. Two that a screw axis sticks together on a face of the zone count as one.", "bands": [{"percent_of_the_conductivity": 47.4, "part_of_the_mean_Hall_coefficient_1e-10_m3_C": 6.99}, {"percent_of_the_conductivity": 52.6, "part_of_the_mean_Hall_coefficient_1e-10_m3_C": -6.16}]}, "magnetoresistance": {"about": "The rise of the resistivity in a field, in % and to no finer than 0.001, for equal paths. It depends only on the field times the path. A mean is over fields and currents along x, y and z. These values have no lab check.", "transverse_mean": {"r²SCAN": {"100 T nm": 6.3, "1000 T nm": 130.0}, "PBEsol": {"100 T nm": 6.8, "1000 T nm": 140.0}, "LAK": {"100 T nm": 6.2, "1000 T nm": 130.0}, "HSE06": {"100 T nm": 6.4, "1000 T nm": 130.0}, "r²SCAN with spin–orbit coupling": {"100 T nm": 5.9, "1000 T nm": 130.0}}, "longitudinal_mean": {"r²SCAN": {"100 T nm": 3.0, "1000 T nm": 46.0}, "PBEsol": {"100 T nm": 3.2, "1000 T nm": 47.0}, "LAK": {"100 T nm": 3.0, "1000 T nm": 46.0}, "HSE06": {"100 T nm": 3.0, "1000 T nm": 45.0}, "r²SCAN with spin–orbit coupling": {"100 T nm": 2.6, "1000 T nm": 42.0}}, "in_r²SCAN_at_100_T_nm": {"field along x": {"current along x": 2.4, "current along y": 5.3, "current along z": 4.7}, "field along y": {"current along x": 7.6, "current along y": 3.3, "current along z": 6.7}, "field along z": {"current along x": 6.8, "current along y": 6.9, "current along z": 3.2}}}, "Fermi_surface": {"r²SCAN": {"rho_lambda_1e-16_ohm_m2": {"along a": 11.8, "along b": 16.3, "along c": 17.1, "mean": 14.7}, "mean_speed_1e5_m_s": 8.87, "ballistic_conductance_1e15_S_m2": {"(001)": 0.472, "(100)": 0.589, "(010)": 0.477, "(110)": 0.579, "(101)": 0.558, "(011)": 0.466, "(111)": 0.554}}, "PBEsol": {"rho_lambda_1e-16_ohm_m2": {"along a": 11.0, "along b": 16.4, "along c": 16.5, "mean": 14.1}, "mean_speed_1e5_m_s": 8.39, "ballistic_conductance_1e15_S_m2": {"(001)": 0.49, "(100)": 0.619, "(010)": 0.483, "(110)": 0.61, "(101)": 0.586, "(011)": 0.481, "(111)": 0.581}}, "LAK": {"rho_lambda_1e-16_ohm_m2": {"along a": 12.0, "along b": 16.2, "along c": 17.6, "mean": 14.9}, "mean_speed_1e5_m_s": 9.09, "ballistic_conductance_1e15_S_m2": {"(001)": 0.462, "(100)": 0.583, "(010)": 0.477, "(110)": 0.572, "(101)": 0.549, "(011)": 0.459, "(111)": 0.545}}, "HSE06": {"rho_lambda_1e-16_ohm_m2": {"along a": 11.6, "along b": 16.5, "along c": 16.8, "mean": 14.5}, "mean_speed_1e5_m_s": 9.55, "ballistic_conductance_1e15_S_m2": {"(001)": 0.48, "(100)": 0.594, "(010)": 0.475, "(110)": 0.584, "(101)": 0.564, "(011)": 0.472, "(111)": 0.56}}, "r²SCAN with spin–orbit coupling": {"rho_lambda_1e-16_ohm_m2": {"along a": 12.7, "along b": 17.6, "along c": 19.5, "mean": 16.1}, "mean_speed_1e5_m_s": 8.25, "ballistic_conductance_1e15_S_m2": {"(001)": 0.422, "(100)": 0.544, "(010)": 0.439, "(110)": 0.535, "(101)": 0.51, "(011)": 0.42, "(111)": 0.506}}}, "at_0_K": {"Hall_coefficient_1e-10_m3_C": {"r²SCAN": {"equal_mean_free_paths": {"field along a": 0.726, "field along b": 2.97, "field along c": 0.217, "mean": 1.3}, "equal_relaxation_times": {"field along a": 0.461, "field along b": 1.68, "field along c": -0.106, "mean": 0.679}}}, "largest_change_of_a_component_with_finer_meshes_and_sheets_in_r²SCAN": {"equal_mean_free_paths": {"1e-10_m3_C": 0.01, "percent_of_the_largest_component": 0.3}, "equal_relaxation_times": {"1e-10_m3_C": 0.005, "percent_of_the_largest_component": 0.3}}}, "copper_calculated_likewise": {"Hall_coefficient_at_295_K_1e-10_m3_C": {"with_the_phonons'_scattering": {"r²SCAN": -0.399, "PBEsol": -0.389, "RPBE": -0.477}, "equal_mean_free_paths": {"r²SCAN": -0.357, "PBEsol": -0.358, "LAK": -0.35, "HSE06": -0.375}, "equal_relaxation_times": {"r²SCAN": -0.452, "PBEsol": -0.453, "LAK": -0.444, "HSE06": -0.472}}, "transverse_magnetoresistance_at_100_T_nm_percent": {"r²SCAN": 0.027, "PBEsol": 0.027, "LAK": 0.027, "HSE06": 0.028}}, "structure_in_r²SCAN": {"conventional_cell": {"lengths_A": [4.6075, 17.5444, 7.1799], "angles_deg": [90.0, 90.0, 90.0]}, "primitive_vectors_A": [[2.3037, -8.7722, 0.0], [2.3037, 8.7722, 0.0], [0.0, 0.0, 7.1799]], "fractional_sites": [["Sr", 0.6122, 0.3878, 0.25], ["Sr", 0.3878, 0.6122, 0.75], ["Sn", 0.0, 0.0, 0.0], ["Sn", 0.0, 0.0, 0.5], ["Sn", 0.411, 0.589, 0.25], ["Sn", 0.589, 0.411, 0.75], ["Sn", 0.8045, 0.1955, 0.0479], ["Sn", 0.1955, 0.8045, 0.5479], ["Sn", 0.8045, 0.1955, 0.4521], ["Sn", 0.1955, 0.8045, 0.9521]]}, "notes_on_the_results": {"doubts": ["In HSE06 the program warned of a possible lower state, with a gap or unpaired spins, though true metals can get that warning too. None was searched for.", "In r²SCAN its bands' parts of the mean Hall coefficient for equal paths nearly cancel, so unequal scattering could change even its sign."]}, "run_times": ["r²SCAN relaxation of the crystal, with a search for lower electronic states, in our DFT code (10 atoms): 325 s on 32 vCPUs (Intel Xeon).", "r²SCAN Fermi sheets at 295 K, with their orbits in a magnetic field, in our DFT code, in which at least one calculation stopped for want of memory: 237 s on 16 vCPUs (AMD EPYC).", "r²SCAN Fermi sheets at 295 K, with their orbits in a magnetic field, in our DFT code (10 atoms): 134 s on 16 vCPUs (Intel Xeon).", "r²SCAN Fermi sheets at 0 K, with their orbits in a magnetic field, in our DFT code, 2 runs (10 atoms): 82 to 142 s each on 16 vCPUs (AMD EPYC, Intel Xeon).", "PBEsol Fermi sheets at 295 K, with their orbits in a magnetic field, in our DFT code, in which at least one calculation stopped for want of memory: 194 s on 16 vCPUs (Intel Xeon).", "PBEsol Fermi sheets at 295 K, with their orbits in a magnetic field, in our DFT code (10 atoms): 116 s on 16 vCPUs (Intel Xeon).", "LAK Fermi sheets at 295 K, with their orbits in a magnetic field, in our DFT code, in which at least one calculation stopped for want of memory: 115 s on 16 vCPUs (AMD EPYC).", "LAK Fermi sheets at 295 K, with their orbits in a magnetic field, in our DFT code (10 atoms): 298 s on 16 vCPUs (Intel Xeon).", "HSE06 Fermi sheets at 295 K, with their orbits in a magnetic field, in our DFT code, in which at least one calculation stopped for want of memory: 710 s on 16 vCPUs (Intel Xeon).", "HSE06 Fermi sheets at 295 K, with their orbits in a magnetic field, in our DFT code (10 atoms): 147 s on 16 vCPUs (Intel Xeon).", "r²SCAN with spin–orbit coupling Fermi sheets at 295 K, with their orbits in a magnetic field, in our DFT code, in which at least one calculation stopped for want of memory: 332 s on 16 vCPUs (AMD EPYC).", "r²SCAN with spin–orbit coupling Fermi sheets at 295 K, with their orbits in a magnetic field, in our DFT code (10 atoms): 250 s on 16 vCPUs (AMD EPYC 9755).", "r²SCAN Fermi sheets at 295 K, for the sum over their triangles, in our DFT code (10 atoms): 596 s on 16 vCPUs (AMD EPYC).", "PBEsol Fermi sheets at 295 K, for the sum over their triangles, in our DFT code, 2 runs (10 atoms): 44 to 1,164 s each on 16 vCPUs (AMD EPYC, Intel Xeon).", "LAK Fermi sheets at 295 K, for the sum over their triangles, in our DFT code (10 atoms): 147 s on 16 vCPUs (Intel Xeon).", "HSE06 Fermi sheets at 295 K, for the sum over their triangles, in our DFT code (10 atoms): 253 s on 16 vCPUs (Intel Xeon).", "r²SCAN with spin–orbit coupling Fermi sheets at 295 K, for the sum over their triangles, in our DFT code, 2 runs (10 atoms): 166 to 1,628 s each on 16 vCPUs (AMD EPYC)."]}